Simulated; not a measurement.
{"formula": "Cu3NbTe3S", "space_group": "R3m", "property": "Pockels effect", "method": {"name": "r²SCAN perturbation theory for χ⁽²⁾, the Raman tensors and the Born charges, and r²SCAN+rVV10 finite displacements for the vibrations at Γ, in a clamped cell at 0 K and at low optical frequency", "program": "The DFT code, with our own scripts for combining those by Veithen, Gonze and Ghosez's formula", "known_error": "In our tests on three crystals whose gaps in r²SCAN are under 1.5 eV, CdSe's r was 0.9 times the measured one, GaAs's 1.4 times, and CuCl's had the wrong sign."}, "notes": ["r is in Voigt's notation, with x along a and z along c. Symmetry gives the entries that aren't listed, and all change sign in the inverted crystal.", "Each largest value is over all polarisations of the light and directions of the field. The field's sense, which isn't given, is the one that makes r positive, and its parts' signs follow that.", "A field E changes the refractive index n by −n³rE/2.", "Copper's filled 3d levels lie too high in r²SCAN, which often makes the gap far too narrow, so the electrons' response may be several times too large.", "The values leave out spin–orbit coupling.", "The remaining notes are on the crystal's structure and ground state.", "r²SCAN+rVV10 puts Cu's and Ag's filled d levels too high, so such a compound's gap is typically 0.6 to 1.1 eV too narrow, and can close."], "structure": {"cell": {"a": 8.12, "c": 10.241}, "sites": [["Cu", "9b", 0.1605, 0.8395, 0], ["Nb", "3a", 0, 0, 0.1706], ["Te", "9b", 0.1777, 0.8223, 0.2547], ["S", "3a", 0, 0, 0.9445]], "relaxed_in": "r²SCAN+rVV10", "starting_structure": "a calculated one, made by putting other elements into a structure from the Materials Project or the Crystallography Open Database and relaxing it with the learned potential PET-OMat"}, "values": {"largest_r_pm_per_V": 1.8, "largest_n3r_pm_per_V": 48.5, "largest_n3r_over_the_permittivity_along_the_field_pm_per_V": 5.21, "of_the_largest_r": {"light_polarised": "at θ = 78° from z and φ = −30° from x", "field": "at θ = 88° from z and φ = 150° from x", "electrons_part_pm_per_V": 2.04, "ions_part_pm_per_V": -0.24, "clamped_permittivity_along_the_field": 9.3, "vibrations_that_give_most": [{"frequency_cm-1": 117, "part_pm_per_V": -0.32, "kinetic_energy": "76% on Te and 13% on Cu"}]}, "r_pm_per_V": {"r22": -1.72, "r33": 0.42, "r51": -0.36, "r13": 0.04}, "electrons_parts_pm_per_V": {"r22": -1.98, "r33": 0.73, "r51": -0.38, "r13": -0.34}, "ions_parts_pm_per_V": {"r22": 0.26, "r33": -0.31, "r51": 0.02, "r13": 0.38}, "refractive_indices_for_light_polarised": {"across c": 3.005, "along c": 2.84}}, "ground_state": {"method": "r²SCAN+rVV10", "program": "dft", "energy_above_hull_meV_per_atom": 22, "magnetic_order": "none"}, "notes_on_the_results": {"notes": ["The electrons' response keeps r²SCAN's own gap, which is about 1.0 eV on its k-mesh, though a mesh can miss the band edges. The cell is clamped, as above its acoustic resonances, so the part that a piezoelectric strain adds is left out.", "The product n³r is largest for about the same light and field as r.", "The ratio of n³r to the clamped permittivity along the field is largest for about the same light and field as r."]}, "run_times": {"this_property": ["r²SCAN DFPT Raman tensors and χ⁽²⁾ with their ground state (8 atoms, 4×4×4 k-mesh, 7×7×7 k-mesh for the density and further k-points of its own for the field's response): 2.0 min on 16 vCPUs (AMD EPYC).", "r²SCAN+rVV10 finite-difference Γ-point phonons with their ground state (8 atoms, 108 k-points): 54 s on 16 vCPUs (AMD EPYC).", "r²SCAN DFPT permittivity and Born charges with their ground state (8 atoms, 108 k-points, further k-points of its own for the field's response): 23 s on 16 vCPUs (AMD EPYC).", "Together these used 53 vCPU-minutes."]}}